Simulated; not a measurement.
{"formula": "Ni3Sn4", "space_group": "C2/m", "property": "core-level shift in X-ray photoemission", "of": {"line": "Ni 2p", "reference": "NiAl, in space group 221"}, "method": {"name": "r²SCAN without spin–orbit coupling, with a core electron lifted to the Fermi level on one atom in a supercell of 42 atoms, and the valence electrons relaxed (ΔSCF). Our own script subtracts the reference crystal's result", "program": "VASP 6.6.1", "known_error": "In our tests on 43 lines of metals it missed the measured shifts by 0.3 eV on average, and Pd's and Pt's in intermetallics were about 0.6 too high."}, "notes": ["The sites of Ni are numbered as the structure lists them, and a value without a site is the mean over its atoms.", "A positive shift is a higher binding energy than the reference's. The initial-state part is from the level's depth in the ground state, and the screening part is positive where the hole is screened less well than in the reference. Satellites, vibrations and surfaces are left out.", "The level's depth is from the crystal's own cell, and the screening part from two runs of the supercell with the same settings, with the hole and without. There the hole's atom is a species of its own, and the others may have softer PAW files.", "The reference was calculated at its measured structure.", "The remaining notes are on the crystal's structure and ground state.", "r²SCAN puts grey tin, the reference for Sn, about 0.1 eV per atom too far below white tin, the metal (against the real difference in Mehl et al., arXiv:2010.07168). So a metal's formation energy can be about 0.1 eV too high for each Sn atom, as our fit to measured intermetallics also finds, with a wide scatter. That changes its energy above the hull only where elemental Sn is a competing phase."], "values": {"binding_energy_from_the_fermi_level_eV": 852.53, "binding_energy_shift_eV": -0.27, "initial_state_part_eV": -0.24, "screening_part_eV": -0.03, "binding_energy_from_the_fermi_level_by_site_eV": {"Ni1": 852.64, "Ni2": 852.48}, "binding_energy_shift_by_site_eV": {"Ni1": -0.16, "Ni2": -0.32}, "initial_state_part_by_site_eV": {"Ni1": -0.18, "Ni2": -0.26}, "screening_part_by_site_eV": {"Ni1": 0.02, "Ni2": -0.06}, "counted_from": "the Fermi level", "reference_counted_from": "the Fermi level"}, "structure": {"cell": {"a": 12.181, "b": 4.06, "c": 5.2, "beta": 105.09}, "sites": [["Ni", "2a", 0, 0, 0], ["Ni", "4i", 0.2154, 0, 0.3362], ["Sn", "4i", 0.1722, 0, 0.8126], ["Sn", "4i", 0.4274, 0, 0.6864]], "relaxed_in": "r²SCAN", "starting_structure": "a measured one from the Crystallography Open Database"}, "ground_state": {"method": "r²SCAN", "program": "our DFT code", "energy_above_hull_meV_per_atom": 7, "magnetic_order": "none"}, "run_times": {"this_property": ["VASP, r²SCAN ground state with its core levels, 2 runs: 33 s (2 atoms, 8,788 k-points) and 3.5 min (7 atoms, 768 k-points) on 16 vCPUs.", "VASP, r²SCAN ΔSCF core-level binding energy from a ground state and a core-hole run, 3 runs: from 3.7 min (32 atoms, 4×4×4 k-mesh) to 13 min (42 atoms, 32 k-points) on 16 vCPUs (AMD EPYC), summing to 27 min.", "Together these used 8.4 vCPU-hours.", "Its runs, timed or not, include those on its reference."]}}